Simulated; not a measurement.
{"formula": "ZrRhP", "space_group": "Pnma", "property": "barrier to an atom's migration", "of": {"atom": "P", "mechanism": "interstitial", "path": "the easiest"}, "method": {"name": "r²SCAN in a supercell, on paths from nudged elastic bands in the learned potential PET-OMat", "program": "The DFT code, with UPET 0.3.1 and ASE 3.30 for the paths", "known_error": ""}, "notes": ["The barrier is the least energy, above the lowest form of one isolated interstitial, at which the hops that were found join into an endless path. The energy to make the interstitial, its binding to other defects, and zero-point motion are left out.", "The potential's own figures, the hops' lengths and the size corrections come from structures that the learned potential PET-OMat relaxed and DFT didn't. The potential was trained on PBE.", "Each energy has its own size correction, for the strain between the defect and its periodic copies, which the potential finds in a cell of 288 atoms.", "The limiting hop is that of DFT's path, and needn't be the one that sets the potential's own barrier.", "Within one search, any second potential only recalculates the energies, with no atom moved, and its figures aren't given here.", "The search follows a limited number of forms and hops, and can miss a lower path.", "Fixed settings of the search for hops, unless a run says otherwise: BFGS relaxes the defect's forms to 0.015 eV/Å or for 150 steps, whichever comes first. Each hop is first relaxed halfway along, in up to 5 of the roomiest ways past the atoms in between. Only hops that may bear on a barrier, and a few more, get a band, by one of those ways. Another way gets one only if its middle lies below that band's top, so a lower way can be missed. A band starts with 5 to 9 images between its ends, and has springs of 1 eV/Å² and the improved tangent. FIRE moves it to 0.3 eV/Å or for 25 steps, and then, with its top image climbing and looser limits for the others, to 0.04 eV/Å or for 80 steps. A band that passes a resting place is split there. A top image that hasn't settled is then moved on its own, by BFGS. A hop is given up if its ends relax to other places, if over 0.12 eV/Å is left on its top image, or if an atom jumps over 2.2 Å between images. In a larger cell BFGS relaxes each form and saddle to 0.01 eV/Å or for 110 steps, with a saddle kept from moving along its unstable mode, or along its band if none is found. It counts as lost there if its fastest atom's distance to one of its 4 nearest neighbours changes by over 0.3 Å. Any band still running 120 minutes into the search is stopped, and so is any relaxation at 180 minutes.", "Fixed settings of the denser bands in PET-OMat: up to 12 hops that still have no saddle, and may decide the easiest path or the barrier that was asked for, get such bands from two starts, and keep the lower. Those have 7 to 35 images between their ends, whatever number the run has set, and springs of 5 eV/Å². FIRE moves them whole for up to 250 steps, and only then do their top images climb, by BFGS. They are given up 220 minutes into the search, and in this potential the search's other two limits on time are 180 minutes longer than usual.", "Fixed settings of DFT's correction of a hop: it takes up to 10 quasi-Newton steps, which start from the potential's force constants and move no atom over 0.2 Å. They end once the next is predicted to change the energy by under 0.02 eV, or 0.06 after the last that is allowed, and that change is added. A saddle whose first forces reach 0.15 eV/Å (rms) is also tested by a step off it, if any step is left."], "caution": "The crystal's structure or ground state is in some doubt; see the notes after the results.", "values": {"barrier_eV": 1.64, "path_crosses_the_crystal": "along a", "hops_calculated_in_DFT": [{"between": "two like forms of the interstitial", "atoms_move_in_step": false, "atoms_move_by_Å": [2.84, 1.2, 0.85], "saddle_above_the_lowest_form_eV": 1.64}, {"between": "two like forms of the interstitial", "atoms_move_by_Å": [2.31, 0.85, 0.85], "saddle_above_the_lowest_form_eV": 1.74}], "neighbours_of_the_atom_that_moves_farthest": {"at_the_limiting_saddle": "2 Rh at 2.21 to 2.32 Å, 2 Zr at 2.36 Å and 1 P at 2.05 Å", "nearest_other_atom_there": "P at 2.62 Å", "nearest_Rh_there_had_they_not_moved": "1.97 to 2.31 Å"}, "size_correction_in_the_barrier_eV": 0.02, "by_the_learned_potential_alone": {"barrier_eV": 1.45, "energies_along_the_limiting_hop_without_size_correction_eV": [0.01, 0.7, 1.44, 1.1, 0.49, 0.35, 0.01], "limiting_hop_bows_by_Å": 0.8}}, "structure": {"cell": {"a": 6.517, "b": 3.799, "c": 7.407}, "sites": [["Zr", "4c", 0.0267, 0.25, 0.1807], ["Rh", "4c", 0.1436, 0.25, 0.5626], ["P", "4c", 0.2605, 0.25, 0.878]], "relaxed_in": "r²SCAN", "starting_structure": "a calculated one from the Materials Project"}, "ground_state": {"method": "r²SCAN", "program": "dft", "energy_above_hull_meV_per_atom": 0, "magnetic_order": "none"}, "notes_on_the_results": {"notes": ["The supercell has 48 atoms and repeats every 9.9 Å, with the crystal's lattice held. The interstitial is neutral, since the crystal comes out as a metal. If the real one has a gap, its interstitial may be charged, and have another barrier. PET-MAD was tried first, but didn't reach the saddle of a hop that might decide the barrier.", "As the potential relaxes it, without DFT, the interstitial is a pair of P atoms 2.03 Å apart, in place of one on a site of P.", "On the potential's interstitial and saddle, r²SCAN found forces of 0.22 eV/Å (rms). Relaxing them in r²SCAN moved atoms by up to 0.21 Å. That took 1 step for the interstitial and 2 steps for the saddle.", "Of 6 candidate hops, the potential has a finished band for each. With no correction for the cell's size, it has the limiting hop's top at 1.44 eV. The lowest hops that this calculation left to the potential are one in which 3 atoms move together, by 3.21, 1.20 and 0.85 Å, with its top at 1.99 eV; one in which 3 atoms move together, by 3.61, 1.20 and 1.20 Å, at 2.17 eV.", "No barrier is given for all three directions, since one candidate hop's saddle wasn't reached or wasn't sought, and the learned potential's rough energy halfway along it, 1.00 eV in this supercell, leaves open that this hop gives a lower path, once 0.05 eV is allowed for that energy's error.", "The remaining notes are on the crystal's structure and ground state.", "The ground state's bands, in r²SCAN, touch or overlap only slightly, and that functional can close a real gap."]}, "run_times": {"this_property": ["The learned potential PET-MAD, relaxations and nudged elastic bands for an interstitial's hops, then single points of the smaller cell in PET-OMat (49 atoms, at least 14 paths, minima and saddles relaxed again with 289 atoms): 74 min on 16 vCPUs (Intel Xeon).", "The learned potential PET-OMat, relaxations and nudged elastic bands for an interstitial's hops, then single points of the smaller cell in PET-MAD (49 atoms, at least 6 paths, minima and saddles relaxed again with 289 atoms): 48 min on 16 vCPUs (AMD EPYC).", "The learned potential PET-OMat, finite-difference Hessian to precondition DFT's steps, 3 runs (49 atoms): 25 to 35 s each on 4 vCPUs (AMD EPYC), summing to 93 s.", "r²SCAN single point, 10 runs (49 atoms, 72 k-points): 35 to 62 s each on 16 vCPUs, summing to 8.3 min.", "Together these used 35 vCPU-hours."]}}